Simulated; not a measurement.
{"formula": "FeIn(BO3)2", "space_group": "R-3", "property": "phonon spectrum", "method": {"name": "harmonic phonons by finite displacements in r²SCAN+U", "program": "The DFT code for the forces and phonopy 4.13 for the interpolation, with our own scripts for the force constants and sums", "known_error": "In our tests of r²SCAN on magnetic insulators, mostly with a U, the highest optical frequency at Γ, without any longitudinal shift, was typically 1% from the measured one and at worst 35% (17 crystals), and the entropy, which lacks the spins' part, up to 22% too low (4)."}, "notes": ["The force constants are from frozen waves at 8 distinct wavevectors, on a superlattice that is at least 9 Å across.", "Its magnetic state has less symmetry than its space group, as has any distortion that comes with it, which can split modes, and where it makes two kinds of one named point, the softer is listed.", "The LO–TO splitting is from Born charges and ε∞ found by perturbation theory with PBEsol+U, on the crystal as relaxed in PBEsol+U, with a U of 3.5 eV on Fe, so the longitudinal modes and the highest frequency are less sure than the rest.", "The optical frequencies at Γ are without the shift of the longitudinal modes.", "On a superlattice under 10 Å across the displacements may be off by 5% or more, since it has few of the long waves on which they rest.", "The sums over the modes are given whether or not the crystal survives to each temperature, and leave out anharmonicity, thermal expansion and the spins' part.", "An instability between the calculated wavevectors could be missed, as could a weak one to a uniform strain.", "The Debye temperature is that of a Debye spectrum with the same mean frequency, and can lie far from the usual one, which rests on the sound waves.", "The dispersion's lines are in the reciprocal axes of the conventional cell, and run from Γ up to the wave that doubles the primitive cell. A point with * is interpolated, which is least sure for the lowest branches, and can make a real mode imaginary. At ζ = 0 the longitudinal modes have their shift for that direction. On a superlattice under 10 Å across, a low mode with * can be off by half or more, as one was in our test of HfVGe. The moments make some equivalent directions unlike. Each line is only one of those, and its indices don't say which.", "Wavevectors q are in the reciprocal axes of the conventional cell.", "The remaining notes are on the crystal's structure and ground state.", "In our tests on oxides, the gap in r²SCAN with a U missed measured ones by 0.5 eV on average, and was about as often too wide as too narrow.", "r²SCAN+U can choose the wrong magnetic order, or give one to a crystal that really has none."], "values": {"has_imaginary_modes": false, "highest_frequency_cm-1": 1365, "optical_frequencies_at_gamma_cm-1": [180, 181, 196, 251, 252, 252, 253, 293, 328, 350, 351, 370, 370, 406, 488, 636, 637, 657, 657, 710, 741, 937, 943, 1227, 1227, 1235, 1236], "highest_longitudinal_frequency_at_gamma_cm-1": 1365, "frequencies_at_zone_boundary_cm-1": {"q = (0, 1/2, 1)": [110, 122, 135, 174, 212, 216, 245, 258, 262, 286, 316, 335, 337, 396, 399, 400, 414, 419, 617, 618, 646, 665, 721, 729, 940, 941, 1242, 1254, 1267, 1337], "q = (0, 0, 3/2)": [116, 116, 136, 136, 178, 216, 242, 242, 271, 272, 302, 322, 358, 358, 365, 365, 467, 473, 646, 646, 647, 647, 760, 769, 939, 941, 1227, 1227, 1235, 1235], "q = (1/2, 0, 1/2)": [131, 143, 156, 165, 188, 210, 237, 250, 287, 293, 299, 311, 357, 373, 374, 384, 425, 437, 617, 618, 659, 661, 724, 725, 940, 940, 1244, 1249, 1298, 1330]}, "dispersion_cm-1": {"(ζ, 0, 0)": {"ζ = 0": [0, 0, 0, 181, 188, 196, 251, 252, 253, 266, 293, 328, 350, 370, 370, 406, 443, 488, 636, 637, 657, 671, 710, 741, 937, 943, 1227, 1235, 1236, 1365], "ζ = 3/4*": [95, 108, 140, 177, 197, 221, 237, 262, 268, 280, 300, 316, 358, 365, 385, 403, 417, 451, 624, 637, 650, 656, 736, 741, 938, 939, 1232, 1248, 1273, 1290], "ζ = 3/2": [110, 122, 135, 174, 212, 216, 245, 258, 262, 286, 316, 335, 337, 396, 399, 400, 414, 419, 617, 618, 646, 665, 721, 729, 940, 941, 1242, 1254, 1267, 1337]}, "(ζ, ζ, 0)": {"ζ = 0": [0, 0, 0, 181, 188, 196, 251, 252, 253, 266, 293, 328, 350, 370, 370, 406, 443, 488, 636, 637, 657, 671, 710, 741, 937, 943, 1227, 1235, 1236, 1365], "ζ = 1/3*": [125, 134, 139, 177, 215, 221, 237, 241, 281, 294, 312, 317, 346, 365, 378, 406, 413, 429, 621, 627, 648, 654, 724, 724, 941, 941, 1248, 1255, 1300, 1319], "ζ = 1/2": [110, 122, 135, 174, 212, 216, 245, 258, 262, 286, 316, 335, 337, 396, 399, 400, 414, 419, 617, 618, 646, 665, 721, 729, 940, 941, 1242, 1254, 1267, 1337]}, "(0, 0, ζ)": {"ζ = 0": [0, 0, 0, 180, 181, 251, 251, 252, 252, 253, 310, 328, 350, 351, 370, 370, 458, 488, 636, 637, 657, 657, 741, 773, 937, 943, 1227, 1227, 1235, 1236], "ζ = 3/4*": [65, 65, 109, 170, 170, 238, 238, 244, 269, 269, 304, 325, 352, 352, 369, 369, 461, 483, 639, 639, 654, 654, 749, 772, 938, 942, 1227, 1227, 1235, 1235], "ζ = 3/2": [116, 116, 136, 136, 178, 216, 242, 242, 271, 272, 302, 322, 358, 358, 365, 365, 467, 473, 646, 646, 647, 647, 760, 769, 939, 941, 1227, 1227, 1235, 1235]}}, "density_of_states": {"bin_width_cm-1": 100, "percent_of_modes": [1, 14, 19, 18, 8, 0, 13, 7, 0, 7, 0, 0, 10, 3]}, "mean_frequency_cm-1": 532, "mean_frequency_by_element_cm-1": {"Fe": 249, "In": 168, "B": 895, "O": 519}, "debye_temperature_of_the_mean_frequency_K": 1021, "widest_gap_cm-1": 282, "branch_groups": [{"branches": 18, "range_cm-1": [0, 488], "kinetic_energy_percent": {"O": 59, "In": 17, "Fe": 16}}, {"branches": 4, "range_cm-1": [613, 671], "kinetic_energy_percent": {"O": 92}}, {"branches": 2, "range_cm-1": [710, 773], "kinetic_energy_percent": {"B": 68, "O": 32}}, {"branches": 2, "range_cm-1": [937, 943], "kinetic_energy_percent": {"O": 100}}, {"branches": 4, "range_cm-1": [1225, 1365], "kinetic_energy_percent": {"B": 74, "O": 26}}], "zero_point_energy_meV_per_atom": 99.0, "vibrational_free_energy_meV_per_atom": {"50 K": 99, "100 K": 98, "200 K": 92, "298 K": 81, "600 K": 15, "1000 K": -123}, "vibrational_entropy_J_per_K_mol_atoms": {"50 K": 0.5, "100 K": 2.7, "200 K": 8.6, "298 K": 14.1, "600 K": 27.1, "1000 K": 38.5}, "isochoric_heat_capacity_J_per_K_mol_atoms": {"50 K": 1.5, "100 K": 5.4, "200 K": 11.8, "298 K": 15.6, "600 K": 21.1, "1000 K": 23.3}, "isochoric_specific_heat_at_298_K_J_per_g_K": 0.542, "mean_on_site_force_constant_N_per_m": {"Fe": 243, "In": 250, "B": 611, "O": 336}, "rms_displacement_along_one_axis_at_298_K_Å": {"Fe": 0.062, "In": 0.062, "B": 0.066, "O": 0.073}, "rms_displacement_along_one_axis_at_0_K_Å": {"Fe": 0.038, "In": 0.032, "B": 0.05, "O": 0.053}, "rms_displacement_by_axis_at_298_K_Å": {"Fe": {"c": 0.064, "perpendicular to c": 0.061}, "In": {"c": 0.063, "perpendicular to c": 0.061}, "B": {"c": 0.073, "perpendicular to c": 0.062}, "O": {"c": 0.084, "perpendicular to c": 0.067}}}, "structure": {"cell": {"a": 4.74, "c": 15.019}, "sites": [["Fe", "3a", 0, 0, 0], ["In", "3b", 0, 0, 0.5], ["B", "6c", 0, 0, 0.2541], ["O", "18f", 0.0162, 0.2981, 0.7468]], "relaxed_in": "r²SCAN+U (U = 2.5 eV on Fe)", "starting_structure": "a calculated one, made by putting other elements into a structure from the Materials Project or the Crystallography Open Database and relaxing it with the learned potential PET-OMat"}, "ground_state": {"method": "r²SCAN+U", "program": "dft", "energy_above_hull_meV_per_atom": 3, "magnetic_order": "antiferromagnetic"}, "notes_on_the_results": {"notes": ["The zone's boundary is listed only where a wave doubles the cell. The softest mode there has 66% of its kinetic energy on In and 22% on Fe, and moves the atoms mostly perpendicular to c. In moves furthest.", "The forces are those of its calculated antiferromagnetic order at 0 K."]}, "run_times": {"this_property": ["r²SCAN+U single point, 153 runs (spin-polarised): from 6 s (20 atoms, 108 k-points) to 49 s (40 atoms, 54 k-points) on 16 vCPUs, summing to 57 min.", "PBEsol+U single point (20 atoms, 48 k-points, spin-polarised): 15 s on 4 vCPUs (AMD EPYC).", "PBEsol+U single point (20 atoms, 216 k-points, spin-polarised): 17 s on 16 vCPUs (AMD EPYC).", "PBEsol+U relaxation (20 atoms, 48 k-points, spin-polarised, 5 steps): 13 s on 16 vCPUs (AMD EPYC).", "PBEsol+U single point with band energies, 3 runs (20 atoms, 216 k-points, spin-polarised): from 15 s (bands at 17 k-points) to 38 s (bands at 196 k-points) on 16 vCPUs (AMD EPYC), summing to 77 s.", "PBEsol+U DFPT permittivity and Born charges with their ground state (20 atoms, 72 k-points, further k-points of its own for the field's response, spin-polarised): 33 s on 16 vCPUs (AMD EPYC).", "phonopy, phonon spectrum and thermal properties from given force constants (10 atoms): 5 s on 4 vCPUs (AMD EPYC).", "phonopy, phonon density of states from given force constants (10 atoms): 3 s on 4 vCPUs (AMD EPYC).", "phonopy, phonon dispersion from given force constants (10 atoms): 1 s on 4 vCPUs (AMD EPYC).", "Together these used 16 vCPU-hours."]}}